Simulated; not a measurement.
{"material": "R-3 Mo₃Te₄(10-11) on I4/mmm In(001)", "family": "joints between two conductors", "design": {"substrate": "In", "film": "Mo3Te4", "fit": 1}, "method": "One abrupt interface between two stoichiometric slabs in vacuum, at 0 K, with the film strained to the substrate. Indices are on the axes of each space group's standard setting. Each crystal was relaxed beforehand in r²SCAN+rVV10 in VASP. The learned potential PET-MAD ranked its faces and endings, and with D3 chose the arrangement, and but for magnetic metals and some other magnets set the film's thinning and inner displacements and each slab's far face, which DFT holds as they are. r²SCAN+rVV10 in our DFT code (PAW, 480 eV, dipole correction) relaxed up to 6 Å on each side of the interface, and the same atoms of each slab alone, for up to three pairs of endings. The values are those of the pair with the highest work of separation less the cost of its two cuts, which is the potential's less what the bare slabs gain in DFT.", "check_against_measurements": {"summary": "The works were compared with published values for 30 pairs. The 6 pairs of solid elements, whose values rest on estimated surface energies, were 0.27 J/m² off (root mean square), but the 24 of a metal on a carbide, nitride or boride, mostly measured as liquid drops and then raised by 28% (the median by which the solid metals' calculated surface energies exceed their liquids' measured surface tensions), were 1.3 J/m² too high on average, and their differences hardly beat predicting none (1.15 against 1.26 J/m²). The work functions of 41 faces, nearly all of elements, were 0.31 eV off, and 0.11 eV too low on average. Works between other compounds, and the distance, are unchecked. About a fifth of the library was added after this comparison: most of its magnets, ordered alloys and semimetals, every crystal of over 24 atoms, and those with Pr, Nd or a noble gas.", "properties": {"work of separation": {"bar": "missed, with an error in a change of 1.18 J/m², against a bar of 0.45 and 1.44 for predicting no change", "least_change_taken_as_resolved": "1.45 J/m²"}, "contact potential": {"bar": "missed, with an error in a change of 0.41 eV, against a bar of 0.30 and 0.82 for predicting no change", "least_change_taken_as_resolved": "0.45 eV"}}}, "warnings": ["Nothing tests how far the two crystals would react in time, or whether this interface could be grown. Other faces, endings or oxygen contents can give very different values."], "caution": "Some of these results are doubtful; see the notes after them.", "substrate": {"formula": "In", "space_group": "I4/mmm", "face": "(001)", "cells_in_the_ending": 1, "outer_planes_before_relaxing": "In, In at 2.4 Å", "bare_work_function_eV": 4.01}, "film": {"formula": "Mo3Te4", "space_group": "R-3", "face": "(10-11)", "cells_in_the_ending": 1, "outer_planes_before_relaxing": "Te, MoTe at 0.8 Å, Te at 1.0 Å, MoTe at 2.0 Å", "on_the_relaxed_bare_face": "each element's outermost atom lies at a depth of 0.0 Å for Te and 0.9 Å for Mo", "note": "The lattice lengths are the unstrained crystal's, and the bare levels the strained film's.", "bare_work_function_eV": 5.0}, "fit": "2 cells of Mo₃Te₄(10-11) on 9 of In(001), with [1-210] along [100], in 98.4 Å² and 101 atoms; the film is strained by +0.8% and −3.5% in the plane and +0.8% along its normal", "values": {"work_of_separation_J_per_m2": 0.85, "shortest_distance_across_A": 2.99, "contact_potential_eV": 0.99}, "standard_errors": {}, "definitions": {"work_of_separation_J_per_m2": "The energy to part the interface into two relaxed slabs, with the film still strained.", "shortest_distance_across_A": "The shortest distance between an atom of the substrate and one of the film.", "contact_potential_eV": "The film's work function less the substrate's, on the bare faces that join."}, "search": ["the learned potential PET-MAD, with D3's dispersion, relaxed 32 placings, and has a work of separation of 0.91 J/m² for this one", "Mo₃Te₄ ends, before relaxing and in one cell of its face, in Te, MoTe at 0.8 Å, Te at 1.0 Å, MoTe at 2.0 Å"], "other_endings": [], "bonding": "shortest distance across 2.99 Å (Te–In, the film's atom first); contacts within 1.17 times their covalent radii and 0.7 Å of both atoms' shortest: Te–In 9.1 per nm² at 2.99–3.26 Å, Mo–In 4.1 per nm² at 2.99–3.08 Å", "structure": {"cell_A": [[9.921, 0.0, 0.0], [0.0, 9.921, 0.0], [0.0, 0.0, 38.4]], "symbols": "In In In In In In In In In In In In In In In In In In In In In In In In In In In In In In In In In In In In In In In In In In In In In Te Te Mo Te Te Mo Mo Mo Mo Te Te Mo Te Te Te Te Mo Te Te Mo Mo Mo Mo Te Te Mo Te Te Te Te Mo Te Te Mo Mo Mo Mo Te Te Mo Te Te Te Te Mo Te Te Mo Mo Mo Mo Te Te Mo Te Te", "substrate_atoms": 45, "positions_from_the_learned_potential_A": [[0.0, 9.92, 7.16], [1.65, 1.65, 9.52], [0.0, 0.0, 11.88], [1.67, 1.22, 14.4], [9.52, 1.14, 16.8], [0.0, 3.31, 7.16], [1.65, 4.96, 9.52], [0.0, 3.31, 11.88], [1.52, 5.01, 14.07], [9.86, 4.19, 16.81], [0.0, 6.61, 7.16], [1.65, 8.26, 9.52], [0.0, 6.61, 11.88], [2.17, 7.95, 15.01], [1.47, 6.61, 17.66], [3.31, 9.92, 7.16], [4.96, 1.65, 9.52], [3.31, 0.0, 11.88], [4.96, 1.73, 14.13], [3.94, 0.24, 16.56], [3.31, 3.31, 7.16], [4.96, 4.96, 9.52], [3.31, 3.31, 11.88], [5.05, 4.97, 14.2], [2.99, 3.39, 16.26], [3.31, 6.61, 7.16], [4.96, 8.26, 9.52], [3.31, 6.61, 11.88], [5.05, 8.33, 14.13], [4.43, 6.25, 16.92], [6.62, 9.92, 7.16], [8.27, 1.65, 9.52], [6.61, 0.0, 11.88], [8.32, 1.62, 13.9], [6.68, 0.72, 17.64], [6.62, 3.31, 7.16], [8.27, 4.96, 9.52], [6.61, 3.31, 11.88], [8.25, 5.65, 14.47], [6.97, 3.27, 16.01], [6.62, 6.61, 7.16], [8.27, 8.26, 9.52], [6.61, 6.61, 11.88], [9.24, 8.64, 14.66], [7.01, 7.81, 16.48], [5.51, 1.73, 31.24], [3.72, 8.2, 30.6], [3.11, 0.89, 30.26], [2.43, 3.54, 30.3], [0.56, 0.33, 29.42], [5.28, 0.02, 29.08], [4.67, 2.64, 28.79], [2.89, 9.22, 28.19], [2.26, 1.97, 27.93], [6.97, 1.61, 27.62], [5.1, 8.35, 26.75], [4.42, 1.06, 26.66], [3.76, 3.7, 26.45], [1.92, 0.21, 25.8], [5.58, 1.31, 24.09], [3.72, 7.73, 23.49], [3.07, 0.44, 23.22], [2.41, 3.06, 23.13], [0.52, 9.8, 22.29], [5.23, 9.44, 22.0], [4.6, 2.17, 21.7], [2.82, 8.75, 21.12], [2.22, 1.46, 20.82], [6.95, 1.11, 20.61], [4.99, 7.8, 19.69], [4.39, 0.52, 19.59], [3.74, 3.15, 19.25], [1.85, 9.64, 18.68], [0.55, 6.69, 31.24], [8.68, 3.24, 30.6], [8.07, 5.85, 30.26], [7.39, 8.5, 30.3], [5.52, 5.29, 29.42], [0.32, 4.98, 29.08], [9.63, 7.6, 28.79], [7.85, 4.26, 28.19], [7.22, 6.93, 27.93], [2.01, 6.58, 27.62], [0.14, 3.39, 26.75], [9.38, 6.02, 26.66], [8.72, 8.66, 26.45], [6.88, 5.17, 25.8], [0.62, 6.27, 24.09], [8.67, 2.77, 23.47], [8.03, 5.4, 23.2], [7.37, 8.03, 23.13], [5.48, 4.84, 22.26], [0.28, 4.49, 22.0], [9.57, 7.14, 21.7], [7.77, 3.8, 21.09], [7.19, 6.44, 20.82], [2.02, 6.07, 20.62], [0.02, 2.81, 19.72], [9.4, 5.49, 19.59], [8.69, 8.1, 19.22], [6.9, 4.72, 18.65]], "relaxed_positions_A": [[0.0, 9.92, 7.16], [1.65, 1.65, 9.52], [0.0, 0.0, 11.88], [1.7, 1.08, 14.44], [9.58, 1.16, 16.93], [0.0, 3.31, 7.16], [1.65, 4.96, 9.52], [0.0, 3.31, 11.88], [1.48, 5.0, 14.15], [9.83, 4.24, 16.95], [0.0, 6.61, 7.16], [1.65, 8.26, 9.52], [0.0, 6.61, 11.88], [2.17, 7.85, 14.99], [1.52, 6.59, 17.78], [3.31, 9.92, 7.16], [4.96, 1.65, 9.52], [3.31, 0.0, 11.88], [4.85, 1.79, 14.2], [4.08, 0.16, 16.68], [3.31, 3.31, 7.16], [4.96, 4.96, 9.52], [3.31, 3.31, 11.88], [5.03, 5.05, 14.31], [2.89, 3.39, 16.39], [3.31, 6.61, 7.16], [4.96, 8.26, 9.52], [3.31, 6.61, 11.88], [5.05, 8.33, 14.22], [4.45, 6.29, 17.09], [6.62, 9.92, 7.16], [8.27, 1.65, 9.52], [6.61, 0.0, 11.88], [8.28, 1.52, 14.0], [6.76, 0.82, 17.79], [6.62, 3.31, 7.16], [8.27, 4.96, 9.52], [6.61, 3.31, 11.88], [8.22, 5.67, 14.48], [6.93, 3.25, 16.04], [6.62, 6.61, 7.16], [8.27, 8.26, 9.52], [6.61, 6.61, 11.88], [9.25, 8.61, 14.69], [7.01, 7.87, 16.57], [5.55, 1.71, 31.41], [3.76, 8.19, 30.78], [3.15, 0.87, 30.43], [2.47, 3.53, 30.47], [0.6, 0.32, 29.59], [5.32, 0.0, 29.25], [4.71, 2.63, 28.97], [2.93, 9.21, 28.36], [2.3, 1.95, 28.11], [7.01, 1.6, 27.79], [5.14, 8.34, 26.92], [4.46, 1.05, 26.83], [3.8, 3.69, 26.62], [1.96, 0.19, 25.97], [5.62, 1.3, 24.26], [3.73, 7.75, 23.64], [3.11, 0.46, 23.36], [2.42, 3.06, 23.26], [0.58, 9.79, 22.43], [5.28, 9.46, 22.13], [4.64, 2.16, 21.84], [2.9, 8.76, 21.23], [2.27, 1.46, 20.94], [7.0, 1.13, 20.75], [5.07, 7.82, 19.83], [4.47, 0.52, 19.72], [3.82, 3.13, 19.36], [1.92, 9.65, 18.78], [0.59, 6.68, 31.41], [8.72, 3.23, 30.78], [8.11, 5.83, 30.43], [7.43, 8.49, 30.47], [5.56, 5.28, 29.59], [0.36, 4.96, 29.25], [9.67, 7.59, 28.97], [7.89, 4.25, 28.36], [7.26, 6.92, 28.11], [2.05, 6.56, 27.79], [0.18, 3.38, 26.92], [9.42, 6.01, 26.83], [8.76, 8.65, 26.62], [6.92, 5.15, 25.97], [0.66, 6.26, 24.26], [8.68, 2.79, 23.63], [8.07, 5.42, 23.36], [7.38, 8.02, 23.27], [5.54, 4.83, 22.42], [0.32, 4.51, 22.12], [9.6, 7.13, 21.84], [7.84, 3.81, 21.21], [7.23, 6.42, 20.94], [2.05, 6.09, 20.74], [0.09, 2.83, 19.86], [9.44, 5.49, 19.71], [8.76, 8.1, 19.36], [6.95, 4.72, 18.76]], "largest_force_eV_per_A": 0.045}, "notes_on_the_results": {"warnings": ["The joined cell has rearranged, moving an atom of In in In by 1.9 Å, and another search could end elsewhere.", "The calculated cell of In differs in shape from its measured one by over 5%, so the fit and the strains may not be the real crystal's.", "In the joined cell, through much of the slab of In, some distances between neighbours have changed by about 0.6 Å beyond any strain, so it may no longer have the structure that is named."]}, "run_times": ["structure search with the learned potential PET-MAD and D3 (101 atoms): 114 s on 16 vCPUs (AMD EPYC).", "r²SCAN+rVV10 relaxation of a slab in our DFT code, 3 runs (45 to 101 atoms): 31 to 356 s each on 16 vCPUs (AMD EPYC).", "r²SCAN+rVV10 single point of a slab in our DFT code, 3 runs (45 to 101 atoms): 17 to 400 s each on 16 vCPUs (AMD EPYC, Intel Xeon)."]}